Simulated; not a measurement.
{"title": "Dissociative adsorption, on bare Si(100), with buckled dimers (p(2×2)): SiH₂Cl₂ dissociates at its bond to Cl", "sort": "dissociative adsorption", "process": "Steps of this sort occur in chemical vapour and atomic layer deposition. These molecules and this surface are one of many combinations that were calculated for comparison, and need not be a working process.", "equation": "SiH₂Cl₂ → SiH₂Cl* + Cl*", "notation": "A star marks what is bound to the surface.", "surface": "bare Si(100), with buckled dimers (p(2×2))", "molecules": ["SiH₂Cl₂, dichlorosilane (DCS)"], "series": [{"series": "on several surfaces: SiH₂Cl₂ dissociates at its bond to Cl", "what_changes": "the surface", "here": "bare Si(100), with buckled dimers (p(2×2))"}, {"series": "on bare Si(100), with buckled dimers (p(2×2)): SiH₂L₂ dissociates at its bond to L", "what_changes": "the ligand L", "here": "Cl"}, {"series": "on bare Si(100), with buckled dimers (p(2×2)): a precursor of Si dissociates at its bond to Cl", "what_changes": "the rest of the precursor", "here": "SiH₂Cl₂"}], "method": {"slab": "The slab was cut from the bulk crystal, with 7 atomic layers and an H-capped back. The lowest 2 layers and their H are held. The cell has r²SCAN+rVV10's own lattice constants. The p(2×2) buckling stands in for the real face's closely related c(4×2). For this record DFT relaxed all but the 32 held atoms of the slab's 72 (Si₅₆H₁₆), in a periodic cell of 10.87 by 10.87 Å at 90° (1.18 nm²) that is 27.5 Å high. Any DFT that went into making the slab beforehand, as for its lattice constants, was done in our DFT code, another plane-wave PAW code.", "dft": "Plane-wave PAW DFT in VASP 6.6.1, with a cutoff of 500 eV, a 2×2 mesh of k-points shifted from Γ by 0.5 and 0.5 of a step, Gaussian smearing of 0.01 eV and a dipole correction. Each gas is one molecule in a box, at the same cutoff. The PAW datasets are VASP's Cl_h, H_GW and Si, whose projectors are applied in real space on slabs. Structures were converged on r²SCAN+rVV10's own forces, to 0.03 eV/Å unless a doubt says otherwise, by our optimiser, in which a learned potential only chooses the next point. Each energy is then a single point from a fresh start, with its total moment held at a whole number. Where a closed shell on a slab had orbitals that polarise easily, or a narrow gap, a start with opposed moments was tried too, and a triplet if that won, if the gap was narrow or, in r²SCAN+rVV10, if one atom had filled and empty levels close together. A molecule with a small gap was tried at other total moments. Other methods began from r²SCAN+rVV10's moments, and on a slab kept an open shell's total. The lowest state is given, and that search can miss a lower one. The values in HSE06-D3(BJ), rev-vdW-DF2 and RPBE are such single points on r²SCAN+rVV10's structures, and not those methods' own minima or saddles. RPBE has no dispersion term, so can put a state that dispersion binds, as it does a large adsorbed molecule, far too high. Short launches in RPBE start each run, seed its spins, and print the charges of r²SCAN+rVV10's orbitals, which they then hold still. Their energies and forces, of which VASP can warn, aren't used.", "search": "Paths were searched with the potential PET-MAD (PET-MAD-S 1.6, learned from r²SCAN without spin), with D3(BJ) added. From 8 choices of reacting atoms it relaxed 224 poses with the bonds half made, tried to climb from 34 of them to saddles, and drove the bonds from 20 other starts, and found 11 paths, repeats included. The choices were of these sorts: with the molecule's Si brought to a Si atom bonded to three Si, and its Cl to a Si atom bonded to three Si, across the bond between those; with the molecule's Si brought to a Si atom bonded to three Si, and its Cl to a Si atom bonded to three Si. A second learned potential made 178 further searches for saddles and relaxed 200 poses of the adsorbed gas. The path that is given began as the second potential's proposal. 5 of the lowest paths were then tried in DFT. The record gives one that runs downhill from the gas if there is one, and otherwise the lowest, preferring those without side reactions. Each saddle has a negative curvature in DFT, and was followed down on both sides. A lower path, or another reaction altogether, may exist. Any barrier between the gas and the path's start wasn't searched for in DFT.", "zero_point_terms": "They are harmonic, from the vibrations of 11 atoms at and around the reacting bonds, with all the others held. Each is for r²SCAN+rVV10's own states, and needn't suit a method whose value is between others. DFT's are from central differences of 0.03 Å, which soften the turning of an X–H, so that a free H₂'s or HF's reads up to about 200i cm⁻¹. "}, "known_errors": ["This sort of step missed our check against measurements. Against 2 measured activation energies of water's and methanol's sticking on Si(001), with zero-point terms added, r²SCAN+rVV10 was off by 0.45 eV on average (123% of their mean size), and too low in each. On the same structures the error was 0.27 eV (74%) in HSE06-D3(BJ), 0.33 eV (92%) in rev-vdW-DF2, 0.15 eV (40%) in RPBE. An apparent activation energy of sticking is only a rough measure of the saddle's energy from the gas. No precursor was checked. These checks, and any counts of repeated searches, are from calculations in our DFT code, another code. On our DFT code's structures for 81 cases, VASP's barriers and energies differed from that code's by a mean 0.016 eV in r²SCAN+rVV10 (1.4% of their mean size), by 0.009 eV or less in HSE06-D3(BJ) and RPBE (under 1%), and by 0.031 eV in rev-vdW-DF2 (3%). In the 38 quickest of 64 cases that were repeated whole, r²SCAN+rVV10's values differed by a median 0.013 eV (1%). But three of those searches ended with another path or site, and had values up to fourfold, or 1.5 eV, apart.", "In 97 random steps of this kind, searched with one potential, a second search with twice the tries found a path more than 0.1 eV lower, or one with no barrier, in 16, where barriers averaged 0.9 eV. Three slower ones hadn't ended, and neither search can find a mechanism that wasn't among its routes.", "In our DFT code, a finer k-mesh moved barriers and reaction energies by under 0.01 eV on average (under 1%), and by 0.17 eV at most.", "Energies are electronic ones, extrapolated to no smearing, with no zero-point, thermal or entropy terms and no spin–orbit coupling. They hold for this slab and coverage, and the slab's size wasn't varied for this case."], "doubts": ["Some of these results are doubtful; see the notes after them."], "reacting_bonds": {"site_and_mechanism": "with the molecule's Si brought to a Si atom bonded to three Si, and its Cl to a Si atom bonded to three Si, across the bond between those", "bonds_to_form": ["Si73–Si50", "Cl76–Si53"], "bonds_to_break": ["Si73–Cl76"], "bonds_free_to_break_or_stay": ["Si50–Si53"]}, "outcome": "One saddle was found on the path.", "values": [{"quantity": "barrier", "definition": "The energy of the saddle less that of the path's start.", "eV": {"r²SCAN+rVV10": 0.07, "HSE06-D3(BJ)": 0.05, "rev-vdW-DF2": 0.08, "RPBE": 0.11}, "agreement": "The slab's 3 methods with dispersion span 0.03 eV.", "zero_point_term_to_add_eV": {"r²SCAN+rVV10": -0.01}}, {"quantity": "saddle's energy from the gas", "definition": "The energy of the saddle less that of the reactants apart. It's negative where the saddle lies below the gas's level.", "eV": {"r²SCAN+rVV10": -0.4, "HSE06-D3(BJ)": -0.54, "rev-vdW-DF2": -0.39, "RPBE": 0.21}, "agreement": "The slab's 3 methods with dispersion agree on the sign, and span 0.15 eV, or 38% of r²SCAN+rVV10's value. RPBE, without dispersion, has the opposite sign to r²SCAN+rVV10.", "zero_point_term_to_add_eV": {"r²SCAN+rVV10": 0.01}}, {"quantity": "reverse barrier", "definition": "The energy of the saddle less that of the path's end.", "eV": {"r²SCAN+rVV10": 1.95, "HSE06-D3(BJ)": 1.96, "rev-vdW-DF2": 1.82, "RPBE": 1.77}, "agreement": "The slab's 3 methods with dispersion span 0.14 eV, or 7% of r²SCAN+rVV10's value.", "zero_point_term_to_add_eV": {"r²SCAN+rVV10": -0.02}}, {"quantity": "largest rise", "definition": "Each method's own largest rise from one state to a later one, between the reactants and the products, among the states that it calculated. In r²SCAN+rVV10 it's from the path's start to the saddle.", "eV": {"r²SCAN+rVV10": 0.07, "HSE06-D3(BJ)": 0.05, "rev-vdW-DF2": 0.08, "RPBE": 0.21}, "agreement": "The slab's 3 methods with dispersion span 0.03 eV.", "zero_point_term_to_add_eV": {"r²SCAN+rVV10": -0.01}}, {"quantity": "adsorption energy", "definition": "The energy of the path's start less that of the reactants apart. It's negative where the gas binds, before it reacts. Only places near the reacting sites were searched.", "eV": {"r²SCAN+rVV10": -0.47, "HSE06-D3(BJ)": -0.59, "rev-vdW-DF2": -0.47, "RPBE": 0.1}, "agreement": "The slab's 3 methods with dispersion agree on the sign, and span 0.12 eV, or 26% of r²SCAN+rVV10's value. RPBE, without dispersion, has the opposite sign to r²SCAN+rVV10.", "zero_point_term_to_add_eV": {"r²SCAN+rVV10": 0.02}}, {"quantity": "reaction energy", "definition": "The energy of the path's end less that of the reactants apart. It's negative where the step releases energy. The product is the minimum in which this path ends, and may not be the lowest.", "eV": {"r²SCAN+rVV10": -2.35, "HSE06-D3(BJ)": -2.5, "rev-vdW-DF2": -2.21, "RPBE": -1.55}, "agreement": "The slab's 3 methods with dispersion agree on the sign, and span 0.29 eV, or 12% of r²SCAN+rVV10's value. RPBE, without dispersion, has the same sign as r²SCAN+rVV10.", "zero_point_term_to_add_eV": {"r²SCAN+rVV10": 0.02}}, {"quantity": "reaction energy to the lowest product found", "definition": "The same equation's energy, to the lowest product of a separate search over sites and conformers, which a learned potential proposed and DFT relaxed. No path to that product was calculated. This case's series take this value. Its route or site, before it relaxed: with the molecule's Si brought to a Si atom bonded to three Si, and its Cl to a Si atom bonded to three Si, across the bond between those. In it Si50 is bonded to Si73, Si41, Si42 and Si53; Si53 is bonded to Cl76, Si44, Si45 and Si50; Si73 is bonded to H74, H75, Cl77 and Si50; Cl76 is bonded to Si53.", "eV": {"r²SCAN+rVV10": -2.41, "HSE06-D3(BJ)": -2.55, "rev-vdW-DF2": -2.26, "RPBE": -1.55}, "agreement": "The slab's 3 methods with dispersion agree on the sign, and span 0.29 eV, or 12% of r²SCAN+rVV10's value. RPBE, without dispersion, has the same sign as r²SCAN+rVV10."}], "rate_constants": {"about": "log₁₀ of rates in s⁻¹ over one saddle at one site, by harmonic transition-state theory. Each takes its method's energies, and r²SCAN+rVV10's quantum vibrations of the atoms that the zero-point terms cover, with those under 50 cm⁻¹ raised to that. The spread is that of the methods with dispersion. It isn't the whole error, since tunnelling, other paths, anharmonic motion and the other atoms' entropy are left out. None is given where a barrier is too low for the theory, or from a molecule that the method binds by under 3kT. They haven't been checked against measurements, and aren't rates of growth or etching.", "tables": [{"of": "From the gas over the saddle. It's for a free site and an ideal gas at 1 Torr, and holds while adsorbed molecules mostly desorb again. None is given where they would mostly fill the site.", "rates": [{"celsius": 200, "log10_per_second": {"r²SCAN+rVV10": 4.3, "HSE06-D3(BJ)": null, "rev-vdW-DF2": 4.2, "RPBE": -2.2}}, {"celsius": 300, "log10_per_second": {"r²SCAN+rVV10": 3.7, "HSE06-D3(BJ)": null, "rev-vdW-DF2": 3.6, "RPBE": -1.7}}, {"celsius": 400, "log10_per_second": {"r²SCAN+rVV10": 3.3, "HSE06-D3(BJ)": 4.3, "rev-vdW-DF2": 3.2, "RPBE": -1.3}, "spread_in_decades": 1.1}]}, {"of": "From the path's start over the saddle. The molecule can desorb instead, so this doesn't rank gases by how readily they react.", "rates": [{"celsius": 100, "log10_per_second": {"r²SCAN+rVV10": 11.0, "HSE06-D3(BJ)": 11.2, "rev-vdW-DF2": 10.8, "RPBE": null}, "spread_in_decades": 0.4}, {"celsius": 200, "log10_per_second": {"r²SCAN+rVV10": 11.2, "HSE06-D3(BJ)": 11.3, "rev-vdW-DF2": 11.0, "RPBE": null}, "spread_in_decades": 0.3}, {"celsius": 300, "log10_per_second": {"r²SCAN+rVV10": 11.3, "HSE06-D3(BJ)": 11.4, "rev-vdW-DF2": 11.1, "RPBE": null}, "spread_in_decades": 0.3}, {"celsius": 400, "log10_per_second": {"r²SCAN+rVV10": 11.3, "HSE06-D3(BJ)": 11.4, "rev-vdW-DF2": 11.2, "RPBE": null}, "spread_in_decades": 0.2}]}, {"of": "Backwards from the path's end over the saddle.", "rates": [{"celsius": 100, "log10_per_second": {"r²SCAN+rVV10": -14.3, "HSE06-D3(BJ)": -14.4, "rev-vdW-DF2": -12.4, "RPBE": -11.8}, "spread_in_decades": 2.0}, {"celsius": 200, "log10_per_second": {"r²SCAN+rVV10": -8.7, "HSE06-D3(BJ)": -8.8, "rev-vdW-DF2": -7.3, "RPBE": -6.7}, "spread_in_decades": 1.5}, {"celsius": 300, "log10_per_second": {"r²SCAN+rVV10": -5.1, "HSE06-D3(BJ)": -5.2, "rev-vdW-DF2": -3.9, "RPBE": -3.5}, "spread_in_decades": 1.3}, {"celsius": 400, "log10_per_second": {"r²SCAN+rVV10": -2.6, "HSE06-D3(BJ)": -2.6, "rev-vdW-DF2": -1.5, "RPBE": -1.2}, "spread_in_decades": 1.1}]}]}, "notes": ["HSE06-D3(BJ)'s exact exchange is on VASP's coarser grid (PRECFOCK = Fast). "], "states": {"about": "All of these are r²SCAN+rVV10's, unless a key names another method. An atom's number is its place in the cell, and a bonded neighbour is any atom within about 1.3 times the sum of the covalent radii, which at a saddle can be a mere contact. Energies count from the surface before the step, with any arriving gas far away. An imaginary wavenumber is from DFT's curvature along a direction that the optimiser's model gave, so its size is roughly a lower limit. Stiff vibrations are the harmonic ones above 1300 cm⁻¹, of the atoms around the reacting bonds alone. A slab's gap and edges are those of the whole thin slab at its k-points, surface states and underside included, so they aren't the material's own. Those points omit Γ, so they can overstate even the slab's gap, and serve only to compare states. Where a molecule has no bound empty level, its LUMO is a state of its box. The dipole is the whole cell's, and is positive where its positive end is on top. Bader's charges are left out where their basins were doubtful, and on a slab with covalent bonds between like atoms, where their signs can mislead. Hirshfeld's are on another scale, and are usually several times smaller. ", "in_order": [{"state": "the surface before the step", "is": "a minimum", "lengths_Å": {"Si50–Si53": 2.34}, "bonded_neighbours_Å": {"Si50": "Si53 2.34, Si42 2.38, Si41 2.38", "Si53": "Si44 2.33, Si45 2.33, Si50 2.34"}, "hirshfeld_charges_e": {"Si50": -0.08, "Si53": 0.1}, "gap_eV": {"r²SCAN+rVV10": 0.44, "HSE06-D3(BJ)": 0.8}, "band_edges_from_the_vacuum_eV": {"r²SCAN+rVV10": {"highest_filled": -5.35, "lowest_empty": -4.9}, "HSE06-D3(BJ)": {"highest_filled": -5.5, "lowest_empty": -4.7}}, "dipole_e_Å": -0.22}, {"state": "the arriving gas", "is": "a molecule of SiH₂Cl₂", "lengths_Å": {"Si73–Cl76": 2.04}, "stiff_vibrations_per_cm": [2263, 2276], "bonded_neighbours_Å": {"Si73": "H74 1.47, H75 1.47, Cl76 2.04, Cl77 2.04", "Cl76": "Si73 2.04"}, "hirshfeld_charges_e": {"Si73": 0.35, "Cl76": -0.11}, "homo_lumo_gap_eV": {"r²SCAN+rVV10": 7.39, "HSE06-D3(BJ)": 8.03}}, {"state": "the path's start", "is": "a minimum", "energy_eV": -0.47, "lengths_Å": {"Si73–Si50": 3.53, "Cl76–Si53": 2.54, "Si73–Cl76": 2.11, "Si50–Si53": 2.39}, "stiff_vibrations_per_cm": [2282, 2318], "bonded_neighbours_Å": {"Si50": "Si42 2.39, Si41 2.39, Si53 2.39", "Si53": "Si44 2.34, Si45 2.35, Si50 2.39, Cl76 2.54", "Si73": "H75 1.47, H74 1.47, Cl77 2.04, Cl76 2.11", "Cl76": "Si73 2.11, Si53 2.54"}, "hirshfeld_charges_e": {"Si50": -0.1, "Si53": 0.08, "Si73": 0.34, "Cl76": 0.03}, "gap_eV": {"r²SCAN+rVV10": 0.56, "HSE06-D3(BJ)": 0.92}, "dipole_e_Å": 0.08}, {"state": "the saddle", "is": "a saddle", "energy_eV": -0.4, "lengths_Å": {"Si73–Si50": 2.86, "Cl76–Si53": 2.34, "Si73–Cl76": 2.2, "Si50–Si53": 2.37}, "angles_deg": {"Cl76–Si73–Si50": 82, "Si53–Si50–Si73": 83, "Si73–Cl76–Si53": 101, "Si50–Si53–Cl76": 91}, "stiff_vibrations_per_cm": [2207, 2286], "bonded_neighbours_Å": {"Si50": "Si41 2.37, Si42 2.37, Si53 2.37, Si73 2.86", "Si53": "Cl76 2.34, Si45 2.35, Si44 2.35, Si50 2.37", "Si73": "H75 1.47, H74 1.47, Cl77 2.08, Cl76 2.20, Si50 2.86", "Cl76": "Si73 2.20, Si53 2.34"}, "hirshfeld_charges_e": {"Si50": -0.07, "Si53": 0.08, "Si73": 0.3, "Cl76": 0.05}, "gap_eV": {"r²SCAN+rVV10": 0.59, "HSE06-D3(BJ)": 0.96}, "dipole_e_Å": -0.24}, {"state": "the path's end", "is": "a minimum", "energy_eV": -2.35, "lengths_Å": {"Si73–Si50": 2.33, "Cl76–Si53": 2.08, "Si73–Cl76": 4.0, "Si50–Si53": 2.41}, "stiff_vibrations_per_cm": [2199, 2228], "bonded_neighbours_Å": {"Si50": "Si73 2.33, Si42 2.35, Si41 2.35, Si53 2.41", "Si53": "Cl76 2.08, Si45 2.36, Si44 2.36, Si50 2.41", "Si73": "H74 1.48, H75 1.48, Cl77 2.07, Si50 2.33", "Cl76": "Si53 2.08"}, "hirshfeld_charges_e": {"Si50": 0.0, "Si53": 0.1, "Si73": 0.24, "Cl76": -0.1}, "gap_eV": {"r²SCAN+rVV10": 0.64, "HSE06-D3(BJ)": 0.99}, "dipole_e_Å": -0.27}]}, "structures": {"about": "Positions in Å of the reacting groups and the atoms that hold them, with the vacuum along +z. The slab is periodic in its plane, so two bonded atoms may be printed a cell apart. The minima and saddles are r²SCAN+rVV10's.", "the path's start": "Si41 4.24 6.80 13.76; Si42 6.80 9.36 13.75; Si44 6.64 4.09 13.72; Si45 9.50 6.94 13.72; Si50 5.89 7.72 15.23; Si53 7.51 6.07 14.62; Si73 6.72 5.91 18.14; H74 5.47 5.54 17.47; H75 6.96 7.33 18.42; Cl76 8.30 5.27 16.89; Cl77 6.94 4.83 19.84", "the saddle": "Si41 4.21 6.78 13.74; Si42 6.82 9.39 13.74; Si44 6.65 4.08 13.73; Si45 9.51 6.94 13.74; Si50 5.92 7.68 15.11; Si53 7.56 6.03 14.66; Si73 6.08 6.63 17.77; H74 4.84 6.04 17.22; H75 6.32 8.03 18.14; Cl76 7.87 5.65 16.95; Cl77 6.21 5.67 19.61", "the path's end": "Si41 4.17 6.74 13.71; Si42 6.86 9.41 13.67; Si44 6.67 4.12 13.75; Si45 9.49 6.93 13.74; Si50 5.99 7.61 14.92; Si53 7.70 5.91 14.89; Si73 5.52 8.39 17.07; H74 5.38 7.30 18.06; H75 4.31 9.25 17.07; Cl76 8.20 5.42 16.84; Cl77 7.13 9.57 17.63"}, "notes_on_the_results": {"doubts": ["One of the potential's lowest adsorbed complexes reacted as DFT relaxed it, by this step or another, so there may be a way with no barrier, or a deeper well before the saddle."]}, "run_times": ["search for the step's paths with the learned potential PET-MAD and D3(BJ) (77 atoms): 2,716 s on 16 vCPUs (AMD EPYC).", "first guesses at the step's saddles with the learned potential PET-MAD and D3(BJ) (77 atoms): 238 s on 16 vCPUs (AMD EPYC).", "searches for saddles and their ends with a learned potential, and not DFT, 3 runs (77 atoms): 14 to 156 s each on one shared H100.", "turning groups about their bonds, with no energies: 3 s on 4 vCPUs (AMD EPYC).", "relaxations with a learned potential, and not DFT, 2 runs (77 atoms): 22 to 28 s each on one shared H100.", "checks of the proposed structures with the learned potential PET-MAD and D3(BJ), 2 runs (77 atoms): 23 to 106 s each on 8 vCPUs (AMD EPYC, Intel Xeon).", "r²SCAN+rVV10 relaxation in VASP, with the learned potential PET-MAD choosing the steps, 9 runs (72 to 77 atoms): 329 to 1,806 s each on 32 vCPUs (AMD EPYC, Intel Xeon).", "r²SCAN+rVV10 single point in VASP, after a rough start in RPBE, 12 runs (72 to 77 atoms): 526 to 2,113 s each on 32 vCPUs (AMD EPYC, Intel Xeon).", "r²SCAN+rVV10 relaxation of a molecule in VASP, with the learned potential PET-MAD choosing the steps (5 atoms): 144 s on 8 vCPUs (AMD EPYC).", "r²SCAN+rVV10 single point of a molecule in VASP, after a rough start in RPBE (5 atoms): 125 s on 8 vCPUs (AMD EPYC).", "r²SCAN+rVV10 search for saddles and their ends in VASP, with the learned potential PET-MAD choosing the steps (77 atoms): 5,571 s on 32 vCPUs (Intel Xeon).", "search for the lowest product with the learned potential PET-MAD and D3(BJ) (77 atoms): 134 s on 16 vCPUs (Intel Xeon).", "rev-vdW-DF2 single point in VASP, after a rough start in RPBE, 5 runs (72 to 77 atoms): 552 to 1,072 s each on 16 vCPUs (AMD EPYC, Intel Xeon).", "RPBE single point in VASP, after a rough start in RPBE, 5 runs (72 to 77 atoms): 215 to 684 s each on 16 vCPUs (AMD EPYC, Intel Xeon).", "HSE06-D3(BJ) single point in VASP, after a rough start in RPBE, 5 runs (72 to 77 atoms): 589 to 1,452 s each on 32 vCPUs (AMD EPYC, Intel Xeon).", "rev-vdW-DF2 single point of a molecule in VASP, after a rough start in RPBE (5 atoms): 38 s on 8 vCPUs (AMD EPYC).", "RPBE single point of a molecule in VASP, after a rough start in RPBE (5 atoms): 23 s on 8 vCPUs (AMD EPYC).", "HSE06-D3(BJ) single point of a molecule in VASP, after a rough start in RPBE (5 atoms): 33 s on 8 vCPUs (AMD EPYC).", "r²SCAN+rVV10 force constants by finite differences in VASP, 4 runs (72 to 77 atoms): 1,862 to 6,901 s each on 32 vCPUs (AMD EPYC, Intel Xeon).", "r²SCAN+rVV10 force constants by finite differences in VASP (5 atoms): 984 s on 8 vCPUs (Intel Xeon)."]}